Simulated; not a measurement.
{"formula": "Y2Pd2Ge3", "space_group": "Cmcm", "property": "Bader charges", "method": {"name": "r²SCAN, with Bader's analysis of the density", "program": "our DFT code", "known_error": "In our tests on over 100 crystals, our DFT code's and VASP's mean charges of an element differed by 0.01 e in the median, and by about 0.3 e at most, in perchlorates, where our DFT code's match a calculation with all the electrons."}, "notes": ["Sites are numbered by element in the order of the structure's list, and are given only where an element's atoms differ by 0.05 e or more.", "A Bader charge is not an oxidation state: in a salt it's usually smaller, and in an alloy it also counts how the atoms share the space.", "Our own script averages the atoms' charges, and gives any maximum of the density on a bond between two like atoms of a non-metal or metalloid to those atoms.", "Electrons between the atoms, as in an electride, count as an atom's unless the density has a maximum there."], "values": {"mean_charges_e": {"Y": 1.69, "Pd": -0.67, "Ge": -0.68}, "charges_of_unlike_sites_e": {"Ge1": -0.15, "Ge2": -0.94}, "mean_basin_volumes_Å3": {"Y": 15.7, "Pd": 19.3, "Ge": 21.3}}, "structure": {"cell": {"a": 4.207, "b": 18.158, "c": 7.012}, "sites": [["Y", "4c", 0, 0.0538, 0.25], ["Y", "4c", 0, 0.8445, 0.25], ["Pd", "8f", 0, 0.3051, 0.549], ["Ge", "4c", 0, 0.2232, 0.25], ["Ge", "8f", 0, 0.4372, 0.0665]], "relaxed_in": "r²SCAN", "starting_structure": "a calculated one from the Alexandria database"}, "ground_state": {"method": "r²SCAN", "program": "our DFT code", "energy_above_hull_meV_per_atom": 4, "magnetic_order": "none"}, "run_times": {"this_property": ["Our DFT code, r²SCAN single point with Bader charges (14 atoms, 360 k-points): 18 s on 16 vCPUs (AMD EPYC)."]}}